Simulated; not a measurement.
{"material": "amorphous Al₀.₆Mg₀.₄O₁.₃ on Si", "family": "amorphous insulators on silicon, germanium and other cubic channels", "design": {"channel": "Si", "host": "Al", "guest": "Mg", "share": 0.4, "nitrogen": 0}, "what": "one periodic stack of amorphous Al₀.₆Mg₀.₄O₁.₃ and Si(001), with two interfaces", "formula": "Al36Mg24O94Si88", "method": "A stack is periodic, with two abrupt interfaces on Si(001), and has no native oxide, interlayer, hydrogen or fixed charge. The insulator has just enough extra anions to take the electrons of the faces' cut bonds. The insulator was melted and quenched between the faces by the learned potential PET-MAD, with every mass set to 25 u, under restraints that keep the channel whole, its back bonds free of anions, the anions apart and the film unpolarised. Then r²SCAN relaxed it for up to about eight steps at one k-point, with the channel's inner planes held, and lined up the two sides by the potentials at their atoms. The insulator's edges are medians over 6 cells of the glass alone, which PET-MAD quenched and r²SCAN relaxed. They are from PBE0 with 1/ε∞ of exact exchange, in one snapshot of PET-MAD's zero-point and 300 K vibrations. The channel's edges are HSE06's at r²SCAN's lattice, with the valence edge raised as spin–orbit coupling raises r²SCAN's. The code is our DFT code, but for the channel's lattice and spin–orbit shift and the glass's ε∞, which are VASP's.", "check_against_measurements": {"summary": "This method failed its check, against internal photoemission from one group on 12 channels and photoemission from seven groups on silicon. Between channels, a change in the insulator's conduction edge over the channel's valence edge was 0.68 eV off (root mean square), where 0.5 was allowed and predicting no change gives 0.70. A change of insulator was 0.69 eV off for electrons, against 0.64, and 0.87 for holes, against 0.92. Without silica, both were about twice as far off as predicting no change. Against internal photoemission, the conduction edges of insulators other than silica lay 0.5 eV too low on silicon, on average, and 0.5 eV too high on germanium. Barriers for holes were 0.7 eV too high on average, and Al₂O₃'s and HfO₂'s on silicon 0.9 to 2.3 eV too high. Nine of the alloy channels weren't compared, SiGe among them. The channel's gap, which the barrier for electrons subtracts, is unchecked, as are the density, the permittivity and the bonds.", "properties": {}}, "caveats": ["The potential feels no long-range field, and it sets where the ions near the interface end up, and so the interface's dipole. Melting eight pairs again in r²SCAN moved their mean barriers by up to 0.7 eV, and the standard errors leave that out.", "A stack has a gap if r²SCAN gives it over 0.3 eV at its one k-point. The others are averaged in, and the mean is unsound if they are the majority.", "By our own rule, a cell is partly crystallised if its cations' strongest Bragg peak is over half a perfect crystal's. Glassy ones have 0.15 to 0.4 of it, and some lie between.", "The hybrid's gaps of these glasses can miss those of real films by about 2 eV either way. Silica's is 9.9 eV against a measured 8.9 (Afanas'ev and Stesmans, 2000)."], "why_null": "On silicon, melts by this potential put the conduction edges of Al₂O₃, AlN and ZrO₂ 0.9 to 1.7 eV below those from internal photoemission, so such melts' barriers are left null where the cations are mostly Al or mostly Zr.", "against_photoemission": "This very pair wasn't compared. In the check's Al₂O₃ on Si, the insulator's conduction edge over the channel's valence edge is 1.37 eV below the median of 4 series of measurements (whose values span 0.6 eV), and the barrier for holes is 1.87 eV above the median of 6 series of measurements (whose values span 1.0 eV). This design may miss by another amount.", "this_stack": {"electron_barrier_ev": null, "hole_barrier_ev": null, "r2scan_gap_at_one_k_point_ev": 1.215}, "mean_of_all_stacks": {"electron_barrier_ev": null, "hole_barrier_ev": null, "percent_with_a_gap": 90.0}, "partly_crystallised": false, "strongest_bragg_peak_of_the_cations": 0.255, "mean_atom_of_the_channel_faces": {"bonds_to_insulator_anions": 2.0, "bonds_to_insulator_cations": 0.062, "bonds_along_the_face": 0.0, "share_with_under_four_bonds": 0.0}, "largest_force_left_ev_angstrom": 0.062, "quench_ps": 14.1, "structure_from_learned_potential": {"lattice_angstrom": [[10.88, 0.0, 0.0], [0.0, 10.88, 0.0], [0.0, 0.0, 32.336]], "sites_fractional": [["Si", 0.9786, 0.9958, 0.4247], ["Si", 0.2678, 0.263, 0.4246], ["Si", 0.0136, 0.5305, 0.4214], ["Si", 0.217, 0.7362, 0.4175], ["Si", 0.5262, 0.0282, 0.4155], ["Si", 0.7348, 0.2299, 0.4158], ["Si", 0.4816, 0.4666, 0.4216], ["Si", 0.7729, 0.786, 0.4232], ["Si", 0.1218, 0.3759, 0.3834], ["Si", 0.372, 0.1286, 0.378], ["Si", 0.1145, 0.8826, 0.3786], ["Si", 0.3754, 0.6246, 0.3826], ["Si", 0.6242, 0.3743, 0.3765], ["Si", 0.8777, 0.1236, 0.3771], ["Si", 0.6314, 0.879, 0.3776], ["Si", 0.8729, 0.6365, 0.3798], ["Si", 0.0031, 0.2531, 0.3377], ["Si", 0.2483, 0.9998, 0.3371], ["Si", 0.9981, 0.753, 0.3358], ["Si", 0.2505, 0.4985, 0.3388], ["Si", 0.4986, 0.2501, 0.3352], ["Si", 0.7519, 0.0019, 0.3349], ["Si", 0.5001, 0.7492, 0.3385], ["Si", 0.7519, 0.5047, 0.3375], ["Si", 0.125, 0.125, 0.2944], ["Si", 0.375, 0.375, 0.2944], ["Si", 0.125, 0.625, 0.2944], ["Si", 0.375, 0.875, 0.2944], ["Si", 0.625, 0.125, 0.2944], ["Si", 0.875, 0.375, 0.2944], ["Si", 0.625, 0.625, 0.2944], ["Si", 0.875, 0.875, 0.2944], ["Si", 0.0, 0.0, 0.2523], ["Si", 0.25, 0.25, 0.2523], ["Si", 0.0, 0.5, 0.2523], ["Si", 0.25, 0.75, 0.2523], ["Si", 0.5, 0.0, 0.2523], ["Si", 0.75, 0.25, 0.2523], ["Si", 0.5, 0.5, 0.2523], ["Si", 0.75, 0.75, 0.2523], ["Si", 0.125, 0.375, 0.2103], ["Si", 0.375, 0.125, 0.2103], ["Si", 0.125, 0.875, 0.2103], ["Si", 0.375, 0.625, 0.2103], ["Si", 0.625, 0.375, 0.2103], ["Si", 0.875, 0.125, 0.2103], ["Si", 0.625, 0.875, 0.2103], ["Si", 0.875, 0.625, 0.2103], ["Si", 0.0, 0.25, 0.1682], ["Si", 0.25, 0.0, 0.1682], ["Si", 0.0, 0.75, 0.1682], ["Si", 0.25, 0.5, 0.1682], ["Si", 0.5, 0.25, 0.1682], ["Si", 0.75, 0.0, 0.1682], ["Si", 0.5, 0.75, 0.1682], ["Si", 0.75, 0.5, 0.1682], ["Si", 0.125, 0.125, 0.1262], ["Si", 0.375, 0.375, 0.1262], ["Si", 0.125, 0.625, 0.1262], ["Si", 0.375, 0.875, 0.1262], ["Si", 0.625, 0.125, 0.1262], ["Si", 0.875, 0.375, 0.1262], ["Si", 0.625, 0.625, 0.1262], ["Si", 0.875, 0.875, 0.1262], ["Si", 0.9982, 0.9999, 0.0826], ["Si", 0.2539, 0.2508, 0.0841], ["Si", 0.9981, 0.5002, 0.0836], ["Si", 0.2481, 0.7562, 0.0828], ["Si", 0.4982, 0.0002, 0.0828], ["Si", 0.7525, 0.2504, 0.0826], ["Si", 0.4995, 0.4994, 0.0839], ["Si", 0.7492, 0.7535, 0.0839], ["Si", 0.1287, 0.3754, 0.0427], ["Si", 0.3767, 0.1289, 0.04], ["Si", 0.1239, 0.8814, 0.0385], ["Si", 0.3806, 0.6316, 0.0424], ["Si", 0.6254, 0.3773, 0.0412], ["Si", 0.8778, 0.1259, 0.0388], ["Si", 0.6278, 0.8787, 0.0404], ["Si", 0.8749, 0.631, 0.0421], ["Si", 0.0307, 0.2302, 0.9994], ["Si", 0.2367, 0.0232, 0.9967], ["Si", 0.0131, 0.7358, 0.9974], ["Si", 0.2277, 0.5321, 0.0049], ["Si", 0.5228, 0.235, 0.9976], ["Si", 0.7295, 0.0232, 0.9966], ["Si", 0.5263, 0.7313, 0.9988], ["Si", 0.7367, 0.5198, 0.0011], ["Al", 0.5045, 0.242, 0.5727], ["O", 0.72, 0.5772, 0.7368], ["Mg", 0.1563, 0.9758, 0.7874], ["Mg", 0.3919, 0.1006, 0.6336], ["O", 0.1067, 0.002, 0.8538], ["Al", 0.9767, 0.68, 0.9033], ["O", 0.5525, 0.0264, 0.9], ["O", 0.9036, 0.7948, 0.5559], ["Al", 0.3518, 0.8429, 0.6358], ["Al", 0.0865, 0.0999, 0.6903], ["O", 0.8776, 0.8888, 0.4368], ["Al", 0.2538, 0.7643, 0.85], ["O", 0.9207, 0.2402, 0.8084], ["Al", 0.9171, 0.407, 0.93], ["Mg", 0.0797, 0.66, 0.7708], ["O", 0.2378, 0.5745, 0.7533], ["O", 0.022, 0.0755, 0.4647], ["O", 0.3547, 0.9594, 0.5276], ["Al", 0.5831, 0.3387, 0.8129], ["O", 0.2729, 0.9671, 0.6103], ["O", 0.9485, 0.4872, 0.4635], ["O", 0.337, 0.8944, 0.8688], ["O", 0.1714, 0.7914, 0.5573], ["O", 0.766, 0.4061, 0.5277], ["O", 0.2414, 0.1997, 0.4717], ["Al", 0.0334, 0.7272, 0.5748], ["Al", 0.0855, 0.7942, 0.6766], ["O", 0.6002, 0.2387, 0.7706], ["O", 0.2549, 0.8183, 0.4569], ["Mg", 0.2972, 0.4066, 0.5981], ["O", 0.8127, 0.1042, 0.7414], ["O", 0.4369, 0.7329, 0.5081], ["O", 0.5638, 0.3779, 0.598], ["O", 0.0424, 0.9494, 0.6798], ["Mg", 0.5186, 0.8018, 0.5557], ["O", 0.8064, 0.6168, 0.8897], ["O", 0.5368, 0.5302, 0.8932], ["O", 0.3743, 0.366, 0.4338], ["Al", 0.9447, 0.1229, 0.7723], ["O", 0.5126, 0.2401, 0.5193], ["Al", 0.2223, 0.9481, 0.5588], ["Mg", 0.2759, 0.3111, 0.8403], ["O", 0.3071, 0.0528, 0.8076], ["O", 0.5574, 0.066, 0.7225], ["O", 0.7171, 0.0071, 0.6608], ["O", 0.8535, 0.3545, 0.8854], ["O", 0.2507, 0.7611, 0.6704], ["Al", 0.6643, 0.0844, 0.7643], ["Mg", 0.423, 0.4412, 0.933], ["Al", 0.0076, 0.3559, 0.6894], ["O", 0.1311, 0.1261, 0.9858], ["Mg", 0.594, 0.6831, 0.6286], ["O", 0.4189, 0.7334, 0.6007], ["Al", 0.3624, 0.6928, 0.7763], ["O", 0.8254, 0.0336, 0.8698], ["Mg", 0.3968, 0.122, 0.4982], ["O", 0.492, 0.7694, 0.9514], ["Al", 0.5344, 0.384, 0.6529], ["Al", 0.2994, 0.3037, 0.6827], ["Mg", 0.7762, 0.441, 0.7027], ["O", 0.7758, 0.6224, 0.6101], ["Al", 0.2591, 0.0452, 0.8605], ["O", 0.208, 0.7862, 0.7961], ["O", 0.9242, 0.3693, 0.7361], ["O", 0.4468, 0.6282, 0.7329], ["O", 0.9898, 0.2953, 0.9576], ["Al", 0.7767, 0.5707, 0.7874], ["O", 0.086, 0.1071, 0.7453], ["O", 0.2998, 0.9735, 0.9561], ["O", 0.3661, 0.6521, 0.8313], ["O", 0.6569, 0.8533, 0.5901], ["O", 0.6715, 0.8191, 0.8848], ["Al", 0.6111, 0.926, 0.6954], ["O", 0.1225, 0.6323, 0.9933], ["Mg", 0.6276, 0.6768, 0.9213], ["Mg", 0.6924, 0.4889, 0.5727], ["Al", 0.7032, 0.9712, 0.902], ["O", 0.713, 0.8814, 0.7383], ["O", 0.3571, 0.4443, 0.6552], ["O", 0.0274, 0.3145, 0.5176], ["O", 0.7398, 0.724, 0.8063], ["O", 0.6302, 0.9891, 0.8064], ["O", 0.7857, 0.2845, 0.4601], ["O", 0.5925, 0.5323, 0.6656], ["Al", 0.7645, 0.7421, 0.5702], ["Mg", 0.4977, 0.1916, 0.8979], ["O", 0.4645, 0.9836, 0.4597], ["O", 0.7637, 0.9665, 0.9523], ["O", 0.6575, 0.305, 0.689], ["O", 0.9695, 0.2047, 0.6729], ["Mg", 0.1731, 0.1786, 0.6006], ["O", 0.2747, 0.5058, 0.9568], ["Mg", 0.6324, 0.3394, 0.492], ["Al", 0.9817, 0.3812, 0.7881], ["Al", 0.6211, 0.9849, 0.6188], ["O", 0.5978, 0.7669, 0.6813], ["Mg", 0.7904, 0.1597, 0.6832], ["O", 0.631, 0.622, 0.983], ["O", 0.3686, 0.3181, 0.7344], ["O", 0.148, 0.366, 0.796], ["Al", 0.9274, 0.5787, 0.625], ["O", 0.238, 0.5043, 0.5509], ["O", 0.6238, 0.1353, 0.4314], ["Mg", 0.8989, 0.8899, 0.7346], ["O", 0.1232, 0.6282, 0.4337], ["O", 0.6854, 0.4667, 0.8147], ["Mg", 0.7103, 0.4536, 0.8773], ["O", 0.555, 0.4859, 0.4652], ["O", 0.1625, 0.3826, 0.7039], ["O", 0.9182, 0.4651, 0.6618], ["O", 0.021, 0.7143, 0.632], ["O", 0.6998, 0.7388, 0.4622], ["Al", 0.2404, 0.4095, 0.7539], ["O", 0.2199, 0.1643, 0.6642], ["O", 0.6264, 0.1305, 0.9873], ["O", 0.9391, 0.5424, 0.7942], ["O", 0.9366, 0.7981, 0.8631], ["O", 0.1227, 0.3464, 0.601], ["O", 0.9664, 0.7573, 0.9506], ["Al", 0.955, 0.956, 0.8489], ["O", 0.349, 0.2327, 0.5893], ["Al", 0.5905, 0.631, 0.71], ["O", 0.4817, 0.9435, 0.651], ["O", 0.9989, 0.5594, 0.574], ["O", 0.1396, 0.0853, 0.5471], ["O", 0.4316, 0.3973, 0.8181], ["Al", 0.6399, 0.838, 0.7844], ["O", 0.3223, 0.1816, 0.8788], ["Mg", 0.4287, 0.9136, 0.9232], ["O", 0.0142, 0.7482, 0.7235], ["Al", 0.3796, 0.8649, 0.4836], ["Al", 0.7849, 0.7435, 0.8581], ["Al", 0.8853, 0.3731, 0.4935], ["O", 0.4827, 0.2881, 0.9518], ["O", 0.1583, 0.6871, 0.8862], ["O", 0.6403, 0.6541, 0.5488], ["Al", 0.0917, 0.4314, 0.5568], ["O", 0.2944, 0.4568, 0.8814], ["O", 0.4517, 0.2394, 0.6686], ["Mg", 0.4535, 0.9586, 0.8205], ["Mg", 0.5896, 0.6405, 0.4907], ["Al", 0.1867, 0.5418, 0.9111], ["O", 0.0278, 0.5223, 0.9157], ["Mg", 0.3045, 0.6663, 0.5484], ["Al", 0.4229, 0.5197, 0.8536], ["O", 0.6246, 0.2694, 0.8599], ["O", 0.7928, 0.466, 0.9589], ["Mg", 0.8074, 0.2112, 0.8579], ["O", 0.4807, 0.811, 0.7839], ["Mg", 0.3125, 0.5948, 0.6925], ["Al", 0.0999, 0.1667, 0.5009], ["O", 0.9527, 0.9658, 0.7924], ["O", 0.5599, 0.1077, 0.5945], ["Al", 0.5221, 0.2317, 0.7203]]}, "structure_after_r2scan": {"lattice_angstrom": [[10.88, 0.0, 0.0], [0.0, 10.88, 0.0], [0.0, 0.0, 32.336]], "sites_fractional": [["Si", 0.9772, 0.9904, 0.4238], ["Si", 0.2685, 0.2592, 0.4244], ["Si", 0.0131, 0.526, 0.4221], ["Si", 0.2161, 0.7311, 0.4184], ["Si", 0.5258, 0.025, 0.4152], ["Si", 0.734, 0.2255, 0.4152], ["Si", 0.4814, 0.4614, 0.4219], ["Si", 0.7718, 0.7831, 0.423], ["Si", 0.1212, 0.3724, 0.3839], ["Si", 0.3717, 0.1254, 0.378], ["Si", 0.1157, 0.8785, 0.3791], ["Si", 0.376, 0.622, 0.3838], ["Si", 0.6241, 0.3721, 0.3766], ["Si", 0.8775, 0.1203, 0.3768], ["Si", 0.6309, 0.8765, 0.3776], ["Si", 0.8727, 0.633, 0.3806], ["Si", 0.0023, 0.2516, 0.3375], ["Si", 0.2471, 0.9976, 0.337], ["Si", 0.9969, 0.751, 0.336], ["Si", 0.2502, 0.4969, 0.3391], ["Si", 0.4979, 0.2486, 0.3352], ["Si", 0.7505, 0.0002, 0.3346], ["Si", 0.4989, 0.7475, 0.3384], ["Si", 0.7515, 0.5035, 0.3374], ["Si", 0.125, 0.125, 0.2944], ["Si", 0.375, 0.375, 0.2944], ["Si", 0.125, 0.625, 0.2944], ["Si", 0.375, 0.875, 0.2944], ["Si", 0.625, 0.125, 0.2944], ["Si", 0.875, 0.375, 0.2944], ["Si", 0.625, 0.625, 0.2944], ["Si", 0.875, 0.875, 0.2944], ["Si", 0.0, 0.0, 0.2523], ["Si", 0.25, 0.25, 0.2523], ["Si", 0.0, 0.5, 0.2523], ["Si", 0.25, 0.75, 0.2523], ["Si", 0.5, 0.0, 0.2523], ["Si", 0.75, 0.25, 0.2523], ["Si", 0.5, 0.5, 0.2523], ["Si", 0.75, 0.75, 0.2523], ["Si", 0.125, 0.375, 0.2103], ["Si", 0.375, 0.125, 0.2103], ["Si", 0.125, 0.875, 0.2103], ["Si", 0.375, 0.625, 0.2103], ["Si", 0.625, 0.375, 0.2103], ["Si", 0.875, 0.125, 0.2103], ["Si", 0.625, 0.875, 0.2103], ["Si", 0.875, 0.625, 0.2103], ["Si", 0.0, 0.25, 0.1682], ["Si", 0.25, 0.0, 0.1682], ["Si", 0.0, 0.75, 0.1682], ["Si", 0.25, 0.5, 0.1682], ["Si", 0.5, 0.25, 0.1682], ["Si", 0.75, 0.0, 0.1682], ["Si", 0.5, 0.75, 0.1682], ["Si", 0.75, 0.5, 0.1682], ["Si", 0.125, 0.125, 0.1262], ["Si", 0.375, 0.375, 0.1262], ["Si", 0.125, 0.625, 0.1262], ["Si", 0.375, 0.875, 0.1262], ["Si", 0.625, 0.125, 0.1262], ["Si", 0.875, 0.375, 0.1262], ["Si", 0.625, 0.625, 0.1262], ["Si", 0.875, 0.875, 0.1262], ["Si", 0.9987, 0.9985, 0.0829], ["Si", 0.2544, 0.2497, 0.0846], ["Si", 0.9993, 0.4989, 0.0841], ["Si", 0.2486, 0.7545, 0.0832], ["Si", 0.4995, 0.9986, 0.0833], ["Si", 0.7533, 0.2476, 0.0828], ["Si", 0.501, 0.4975, 0.0844], ["Si", 0.7503, 0.7512, 0.0841], ["Si", 0.1277, 0.3723, 0.0433], ["Si", 0.3766, 0.1263, 0.0412], ["Si", 0.1236, 0.8777, 0.039], ["Si", 0.3809, 0.6283, 0.043], ["Si", 0.6245, 0.3731, 0.0415], ["Si", 0.8763, 0.1217, 0.0386], ["Si", 0.6269, 0.8744, 0.0406], ["Si", 0.8752, 0.6272, 0.0423], ["Si", 0.0311, 0.2255, 0.0007], ["Si", 0.2376, 0.0196, 0.9987], ["Si", 0.0139, 0.7312, 0.9983], ["Si", 0.228, 0.5282, 0.0062], ["Si", 0.5218, 0.2293, 0.9987], ["Si", 0.7271, 0.0171, 0.9967], ["Si", 0.5269, 0.7251, 0.9996], ["Si", 0.7377, 0.5133, 0.0023], ["Al", 0.5049, 0.2295, 0.573], ["O", 0.7193, 0.5641, 0.7374], ["Mg", 0.1603, 0.9632, 0.7869], ["Mg", 0.3917, 0.0884, 0.6331], ["O", 0.1054, 0.9952, 0.8523], ["Al", 0.9794, 0.6711, 0.9045], ["O", 0.5472, 0.0117, 0.8958], ["O", 0.9022, 0.7825, 0.5573], ["Al", 0.3495, 0.8309, 0.6354], ["Al", 0.0848, 0.0865, 0.6897], ["O", 0.8768, 0.8849, 0.4371], ["Al", 0.2532, 0.751, 0.8504], ["O", 0.9221, 0.2262, 0.8084], ["Al", 0.9167, 0.3994, 0.9311], ["Mg", 0.0811, 0.6469, 0.7703], ["O", 0.238, 0.5608, 0.7528], ["O", 0.0215, 0.0689, 0.4641], ["O", 0.3569, 0.9494, 0.5279], ["Al", 0.5842, 0.326, 0.8141], ["O", 0.2728, 0.9555, 0.6097], ["O", 0.9489, 0.482, 0.4644], ["O", 0.3322, 0.8806, 0.8709], ["O", 0.1708, 0.7802, 0.5576], ["O", 0.7665, 0.394, 0.5281], ["O", 0.2417, 0.1936, 0.4714], ["Al", 0.0328, 0.7149, 0.575], ["Al", 0.0848, 0.7827, 0.6764], ["O", 0.5972, 0.2248, 0.772], ["O", 0.2528, 0.81, 0.459], ["Mg", 0.2961, 0.3957, 0.5984], ["O", 0.8103, 0.0912, 0.7422], ["O", 0.438, 0.724, 0.5077], ["O", 0.5648, 0.3641, 0.599], ["O", 0.0434, 0.9375, 0.6775], ["Mg", 0.5175, 0.7903, 0.5561], ["O", 0.8086, 0.6061, 0.8908], ["O", 0.5379, 0.5205, 0.8943], ["O", 0.3744, 0.3616, 0.4352], ["Al", 0.9441, 0.108, 0.7722], ["O", 0.5139, 0.2293, 0.5199], ["Al", 0.2224, 0.9372, 0.5581], ["Mg", 0.2751, 0.3019, 0.8413], ["O", 0.3133, 0.0327, 0.808], ["O", 0.556, 0.0516, 0.7238], ["O", 0.7146, 0.994, 0.6616], ["O", 0.8558, 0.3445, 0.8863], ["O", 0.2503, 0.75, 0.6708], ["Al", 0.6628, 0.0718, 0.7654], ["Mg", 0.4244, 0.4342, 0.935], ["Al", 0.0049, 0.3424, 0.6895], ["O", 0.1326, 0.1226, 0.9876], ["Mg", 0.5913, 0.6695, 0.6286], ["O", 0.4179, 0.7211, 0.6011], ["Al", 0.364, 0.6824, 0.7775], ["O", 0.8263, 0.0225, 0.8701], ["Mg", 0.3967, 0.1139, 0.4979], ["O", 0.493, 0.7611, 0.9518], ["Al", 0.5324, 0.3701, 0.6538], ["Al", 0.2976, 0.2897, 0.6828], ["Mg", 0.7738, 0.428, 0.703], ["O", 0.7743, 0.6089, 0.6108], ["Al", 0.2589, 0.0327, 0.8598], ["O", 0.2093, 0.7723, 0.7963], ["O", 0.9225, 0.3568, 0.7364], ["O", 0.4475, 0.6206, 0.7339], ["O", 0.9898, 0.2881, 0.9585], ["Al", 0.778, 0.5577, 0.7878], ["O", 0.0844, 0.0904, 0.7449], ["O", 0.3022, 0.9707, 0.958], ["O", 0.3642, 0.6379, 0.8322], ["O", 0.6553, 0.8396, 0.5912], ["O", 0.6729, 0.8072, 0.8845], ["Al", 0.6096, 0.9126, 0.696], ["O", 0.1241, 0.6287, 0.994], ["Mg", 0.6297, 0.6673, 0.9221], ["Mg", 0.6917, 0.4761, 0.5726], ["Al", 0.7007, 0.9605, 0.9007], ["O", 0.7111, 0.8658, 0.7388], ["O", 0.3556, 0.4304, 0.6559], ["O", 0.0274, 0.3047, 0.5175], ["O", 0.7423, 0.7105, 0.8069], ["O", 0.6355, 0.9754, 0.8073], ["O", 0.7872, 0.278, 0.4595], ["O", 0.5886, 0.5192, 0.6667], ["Al", 0.763, 0.7293, 0.571], ["Mg", 0.4959, 0.1804, 0.8984], ["O", 0.4642, 0.9766, 0.4593], ["O", 0.7558, 0.9612, 0.9517], ["O", 0.6546, 0.2922, 0.6905], ["O", 0.9663, 0.191, 0.6739], ["Mg", 0.1733, 0.1667, 0.5998], ["O", 0.2756, 0.4997, 0.9581], ["Mg", 0.6327, 0.3284, 0.4916], ["Al", 0.9813, 0.368, 0.7881], ["Al", 0.6191, 0.9716, 0.6196], ["O", 0.5986, 0.754, 0.6811], ["Mg", 0.7875, 0.1461, 0.684], ["O", 0.6327, 0.6166, 0.9843], ["O", 0.3671, 0.3048, 0.7349], ["O", 0.1477, 0.3536, 0.7961], ["Al", 0.9264, 0.5648, 0.6249], ["O", 0.2376, 0.4934, 0.5514], ["O", 0.6227, 0.1322, 0.4319], ["Mg", 0.8961, 0.8745, 0.7356], ["O", 0.1219, 0.6239, 0.4351], ["O", 0.688, 0.453, 0.8154], ["Mg", 0.7118, 0.442, 0.8782], ["O", 0.5561, 0.4777, 0.4658], ["O", 0.1603, 0.3671, 0.7042], ["O", 0.915, 0.4505, 0.6616], ["O", 0.0207, 0.6993, 0.6326], ["O", 0.6991, 0.7367, 0.4626], ["Al", 0.2393, 0.3962, 0.7537], ["O", 0.2187, 0.1513, 0.6641], ["O", 0.6242, 0.1248, 0.9875], ["O", 0.9399, 0.5293, 0.7944], ["O", 0.9389, 0.7872, 0.8637], ["O", 0.1222, 0.3344, 0.6008], ["O", 0.9675, 0.7514, 0.9512], ["Al", 0.9551, 0.9448, 0.8489], ["O", 0.3494, 0.2222, 0.5898], ["Al", 0.5907, 0.6197, 0.7104], ["O", 0.4792, 0.9306, 0.6517], ["O", 0.9983, 0.547, 0.5741], ["O", 0.141, 0.0753, 0.5461], ["O", 0.4335, 0.3851, 0.82], ["Al", 0.6409, 0.8249, 0.7855], ["O", 0.3221, 0.1691, 0.8782], ["Mg", 0.4248, 0.904, 0.9245], ["O", 0.0153, 0.739, 0.7239], ["Al", 0.3815, 0.8572, 0.4834], ["Al", 0.7878, 0.7314, 0.8587], ["Al", 0.8855, 0.3651, 0.4932], ["O", 0.4807, 0.2784, 0.9523], ["O", 0.1578, 0.6751, 0.8867], ["O", 0.6389, 0.6418, 0.5492], ["Al", 0.0913, 0.4198, 0.5566], ["O", 0.2953, 0.4454, 0.8832], ["O", 0.4502, 0.2251, 0.6695], ["Mg", 0.463, 0.9468, 0.8266], ["Mg", 0.5922, 0.6331, 0.4902], ["Al", 0.1868, 0.5313, 0.9124], ["O", 0.0281, 0.5137, 0.9176], ["Mg", 0.302, 0.6553, 0.5456], ["Al", 0.4232, 0.5076, 0.855], ["O", 0.6267, 0.258, 0.8613], ["O", 0.7914, 0.458, 0.9597], ["Mg", 0.8111, 0.2008, 0.8587], ["O", 0.4826, 0.7983, 0.7876], ["Mg", 0.3145, 0.5842, 0.6929], ["Al", 0.1004, 0.1581, 0.5], ["O", 0.9502, 0.9513, 0.7925], ["O", 0.5576, 0.0943, 0.5951], ["Al", 0.5192, 0.2173, 0.7213]]}, "definitions": "The barrier for holes is the channel's valence edge less the insulator's, and that for electrons is the insulator's conduction edge less the channel's. By our own rule, the glass's valence edge passes over one filled level for every 20 anions, which in oxides usually puts it 0.2 to 0.7 eV under the highest, and with nitrogen can put it further. Its conduction edge passes over up to as many empty levels that are spread over fewer than ten atoms.", "run_times": ["r²SCAN and HSE06 on the channel's crystal in our DFT code (8 atoms): 26 s on 16 vCPUs (Intel Xeon).", "melt, quench and vibrations of the glass with PET-MAD, 6 runs (131 atoms): 1,795 to 3,274 s each on 4 vCPUs (AMD EPYC, Intel Xeon).", "r²SCAN relaxation of the glass in our DFT code, 6 runs (131 atoms): 74 to 202 s each on 16 vCPUs (AMD EPYC, Intel Xeon).", "levels of the glass in our DFT code, once with HSE06 and twice with dielectric-dependent PBE0, 6 runs (131 atoms): 227 to 406 s each on 16 vCPUs (AMD EPYC).", "melt and quench of the insulator on the channel with PET-MAD, 10 runs (242 atoms): 695 to 1,437 s each on 16 vCPUs (AMD EPYC, Intel Xeon).", "r²SCAN relaxation of the stack in our DFT code, 10 runs (242 atoms): 74 to 176 s each on 16 vCPUs (AMD EPYC)."]}